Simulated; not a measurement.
{"formula": "Mg3Au2Zn9", "space_group": "Immm", "property": "electric field gradients and quadrupole couplings", "method": {"name": "r²SCAN", "program": "dft", "known_error": "These runs use's own PAW data, which differ from the ground state's."}, "notes": ["The gradients are for atoms at rest. Vzz is the tensor's principal value of largest size. A coupling is the size of eQVzz/h, for the isotope's tabulated quadrupole moment Q (Stone, IAEA, INDC(NDS)-0833, 2021). A site's number counts its element's sites in the structure's order.", "Spin–orbit coupling is left out, which can move the gradients at and beside Au. In our tests it moved some heavy elements' by next to nothing, and Bi's in Bi₂Se₃ by over half."], "caution": "Some of these results are doubtful; see the notes after them.", "structure": {"cell": {"a": 4.24, "b": 8.666, "c": 12.714}, "sites": [["Mg", "2a", 0, 0, 0], ["Mg", "4i", 0, 0, 0.3125], ["Au", "4h", 0, 0.2106, 0.5], ["Zn", "2d", 0.5, 0, 0.5], ["Zn", "8l", 0, 0.269, 0.1252], ["Zn", "8l", 0, 0.3562, 0.3146]], "relaxed_in": "r²SCAN", "starting_structure": "a guess, made by putting other elements into a known structure and scaling its cell"}, "values": {"sites": {"Mg1": {"Vzz_1e21_V_per_m2": 1.14, "asymmetry": 1.0, "isotope": "25Mg", "quadrupole_coupling_size_MHz": 5.47, "highest_NQR_line_MHz": 1.45}, "Mg2": {"Vzz_1e21_V_per_m2": 0.07, "asymmetry": 0.44, "isotope": "25Mg", "quadrupole_coupling_size_MHz": 0.359, "highest_NQR_line_MHz": 0.104}, "Au": {"Vzz_1e21_V_per_m2": 17.2, "asymmetry": 0.36, "Vzz_axis": "along b", "isotope": "197Au", "quadrupole_coupling_size_MHz": 228, "highest_NQR_line_MHz": 116}, "Zn1": {"Vzz_1e21_V_per_m2": 4.19, "asymmetry": 0.77, "isotope": "67Zn", "quadrupole_coupling_size_MHz": 12.4, "highest_NQR_line_MHz": 3.4}, "Zn2": {"Vzz_1e21_V_per_m2": 4.56, "asymmetry": 0.66, "isotope": "67Zn", "quadrupole_coupling_size_MHz": 13.5, "highest_NQR_line_MHz": 3.76}, "Zn3": {"Vzz_1e21_V_per_m2": -2.8, "asymmetry": 0.52, "isotope": "67Zn", "quadrupole_coupling_size_MHz": 8.27, "highest_NQR_line_MHz": 2.37}}}, "ground_state": {"method": "r²SCAN", "program": "dft", "energy_above_hull_meV_per_atom": 90, "magnetic_order": "none"}, "notes_on_the_results": {"notes": ["By Löwdin's projections in the DFT code, Au's d orbitals hold 9.78 electrons, and dxy + dx²−y² − (dxz + dyz)/2 − dz² is −0.04, with z along the axis of Vzz. These counts move charge from anions to cations, so they compare only between sites with like neighbours, and to about 0.03 electron. A positive imbalance makes Vzz more positive, but uneven p orbitals, which aren't counted, often outweigh it.", "The gradient at Au is less sure than the known error says. Those of linear gold(I) were 11 to 38% too small, and those of square-planar gold(III) up to 1.9 mm/s off, most of all where the measured one is near zero.", "At Mg1, Mg2, Zn1, Zn2 and Zn3, a coarser mesh of k-points may change the gradient by up to a quarter, or by 0.04 × 10²¹ V/m² where it is small.", "Where the asymmetry is near 1, Vzz's sign and axis say little."]}, "run_times": {"this_property": ["r²SCAN single point with electric field gradients (14 atoms, 864 k-points): 1.7 min on 4 vCPUs (Intel Xeon).", "r²SCAN single point with electric field gradients on a coarser k-mesh as a check (14 atoms, 400 k-points): 60 s on 4 vCPUs (Intel Xeon).", "r²SCAN single point (14 atoms, 400 k-points): 20 s on 16 vCPUs (Intel Xeon).", "Together these used 16 vCPU-minutes."]}}